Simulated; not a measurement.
{"material": "amorphous Al₀.₇Lu₀.₃O₀.₉₁N₀.₃₉ on GaN", "family": "amorphous insulators on GaN and silicon carbide", "design": {"channel": "GaN", "host": "Al", "guest": "Lu", "share": 0.3, "nitrogen": 0.3}, "what": "one cell of amorphous Al₀.₇Lu₀.₃O₀.₉₁N₀.₃₉", "formula": "Al37Lu16N21O48", "method": "Quenched from the melt with the learned potential PET-MAD, which also gave the vibrations, and relaxed with its cell in r²SCAN (our DFT code). The gap with vibrations is from one snapshot, so its difference from the gap at rest is noisy. A gap is at Γ. It passes over one filled level for every 20 anions, and up to as many empty ones that are spread over fewer than ten atoms. The optical permittivity is from r²SCAN in VASP.", "check_against_measurements": {"summary": "Barriers for holes were compared with 18 photoemission values from three groups, mostly of simple oxides on GaN. A change of insulator within one group's values was 0.63 eV off, against 1.03 eV for predicting no change, but among the metal oxides alone it was hardly better than predicting no change. Barriers for electrons failed the same check (1.6 eV off, no better than no change), and oxynitrides, the interface's own dipole and the other properties are unchecked.", "properties": {"barrier for holes": {"bar": "missed, with an error in a change of 0.63 eV, where 0.5 was allowed and predicting no change gives 1.03", "least_change_taken_as_resolved": "0.65 eV"}}, "failed": {"barrier for electrons": "an error in a change of 1.63 eV, against a bar of 0.50 and 1.60 for predicting no change"}}, "known_limit": "Against 12 measured cases on GaN and SiC, ten of this method's conduction edges were within about 0.8 eV, as often high as low. MgO's was about 3 eV too low, and that of an oxide of Al and Ti 1.5 eV too high. So a change in the barrier for electrons between insulators was no better than predicting none.", "caveats": ["By our own rule, a cell is partly crystallised if its cations' strongest Bragg peak is over half a perfect crystal's. Glassy ones have 0.15 to 0.4 of it, and some lie between.", "The hybrid's gaps of these glasses can miss those of real films by about 2 eV either way. Silica's is 9.9 eV against a measured 8.9 (Afanas'ev and Stesmans, 2000), and MgO's barriers on GaN are 2.3 eV for holes and 0.1 for electrons, against a measured 1.2 and 2.8 (Supardan and colleagues, 2019)."], "quench_ps": 14.4, "partly_crystallised": false, "gap_ev": {"r2scan": 3.035, "hse06": 3.868, "dielectric_dependent_pbe0": 4.884, "dielectric_dependent_pbe0_with_vibrations": 4.79}, "cations": {"Al": {"anions_around": 4.027, "median_bond_angstrom": 1.815}, "Lu": {"anions_around": 6.25, "median_bond_angstrom": 2.276}}, "largest_force_left_ev_angstrom": 0.03, "structure_from_learned_potential": {"lattice_angstrom": [[11.548, 0.0, 0.0], [0.0, 11.548, 0.0], [0.0, 0.0, 11.548]], "sites_fractional": [["Lu", 0.7556, 0.3029, 0.3247], ["O", 0.9141, 0.3763, 0.2249], ["N", 0.5472, 0.5463, 0.4952], ["O", 0.5359, 0.0546, 0.1214], ["N", 0.3655, 0.2342, 0.1428], ["O", 0.6443, 0.4407, 0.2722], ["O", 0.4789, 0.1073, 0.4818], ["Al", 0.3538, 0.3732, 0.2155], ["N", 0.3538, 0.1143, 0.9296], ["Lu", 0.3342, 0.1893, 0.6229], ["O", 0.8647, 0.1392, 0.2606], ["N", 0.2049, 0.6463, 0.965], ["N", 0.0906, 0.6212, 0.6847], ["N", 0.6989, 0.0966, 0.6234], ["Al", 0.0651, 0.3517, 0.2608], ["O", 0.4488, 0.8876, 0.5964], ["Al", 0.7548, 0.8866, 0.3623], ["Al", 0.7559, 0.9572, 0.5808], ["Lu", 0.9124, 0.6415, 0.3897], ["Lu", 0.9658, 0.7644, 0.6993], ["O", 0.1291, 0.0324, 0.8442], ["Al", 0.166, 0.6101, 0.5488], ["Lu", 0.0059, 0.6624, 0.9714], ["Al", 0.6786, 0.083, 0.1841], ["Al", 0.4591, 0.1628, 0.0372], ["Lu", 0.6276, 0.5465, 0.1185], ["Al", 0.7836, 0.4809, 0.8441], ["O", 0.9494, 0.7608, 0.5119], ["N", 0.76, 0.4197, 0.9995], ["Al", 0.5901, 0.1929, 0.5548], ["Al", 0.2267, 0.5164, 0.3615], ["Al", 0.9124, 0.1087, 0.403], ["Lu", 0.192, 0.4637, 0.0358], ["O", 0.2151, 0.225, 0.4804], ["Lu", 0.2104, 0.1252, 0.1128], ["Lu", 0.8211, 0.231, 0.6847], ["Al", 0.9968, 0.5021, 0.7461], ["N", 0.877, 0.616, 0.8215], ["O", 0.9807, 0.1481, 0.7109], ["O", 0.8289, 0.4938, 0.4876], ["Al", 0.9319, 0.3834, 0.5008], ["N", 0.4186, 0.4926, 0.1306], ["Al", 0.9066, 0.1372, 0.1092], ["N", 0.9998, 0.0086, 0.0843], ["Lu", 0.5625, 0.8513, 0.1323], ["O", 0.2099, 0.9106, 0.0016], ["Al", 0.1596, 0.7537, 0.3243], ["N", 0.2527, 0.4705, 0.5204], ["O", 0.7117, 0.1968, 0.8375], ["N", 0.2752, 0.766, 0.2067], ["Al", 0.5462, 0.4196, 0.3921], ["Al", 0.1512, 0.3551, 0.528], ["O", 0.0538, 0.0554, 0.4319], ["Al", 0.5494, 0.5541, 0.7705], ["Al", 0.4849, 0.8619, 0.7463], ["N", 0.1111, 0.6239, 0.3959], ["O", 0.3016, 0.6777, 0.5938], ["O", 0.7972, 0.8606, 0.6894], ["O", 0.3358, 0.8768, 0.7897], ["Al", 0.9007, 0.3941, 0.07], ["O", 0.5059, 0.1949, 0.6909], ["O", 0.654, 0.7558, 0.0033], ["Al", 0.6755, 0.4683, 0.5674], ["Al", 0.2704, 0.7696, 0.0416], ["O", 0.0295, 0.8482, 0.3146], ["O", 0.6331, 0.1705, 0.2962], ["O", 0.2209, 0.2537, 0.7503], ["O", 0.0512, 0.3821, 0.4096], ["Al", 0.508, 0.9569, 0.4786], ["Al", 0.281, 0.9854, 0.8798], ["Lu", 0.5735, 0.708, 0.3973], ["O", 0.1089, 0.451, 0.8421], ["O", 0.0106, 0.4943, 0.051], ["O", 0.7509, 0.1566, 0.0719], ["O", 0.8755, 0.2421, 0.478], ["Al", 0.6121, 0.1041, 0.7615], ["O", 0.946, 0.2536, 0.018], ["O", 0.1696, 0.2666, 0.9886], ["Al", 0.9803, 0.8799, 0.1734], ["O", 0.2389, 0.0431, 0.6392], ["Al", 0.171, 0.1272, 0.3674], ["O", 0.4673, 0.8964, 0.343], ["O", 0.546, 0.2864, 0.9927], ["Lu", 0.4445, 0.1515, 0.2932], ["O", 0.0258, 0.3864, 0.6212], ["O", 0.6462, 0.8923, 0.4782], ["O", 0.4154, 0.5172, 0.7068], ["Lu", 0.0451, 0.2725, 0.8498], ["N", 0.5428, 0.5449, 0.9339], ["Al", 0.0003, 0.9045, 0.4693], ["O", 0.3612, 0.5925, 0.3568], ["N", 0.6794, 0.4766, 0.7226], ["Al", 0.3953, 0.6345, 0.2139], ["N", 0.2019, 0.4291, 0.2308], ["Al", 0.3179, 0.8988, 0.3034], ["O", 0.4265, 0.3365, 0.348], ["O", 0.5767, 0.966, 0.8088], ["N", 0.2779, 0.0479, 0.282], ["O", 0.3349, 0.3994, 0.9083], ["N", 0.5447, 0.6893, 0.2189], ["O", 0.7148, 0.9385, 0.2241], ["O", 0.756, 0.7343, 0.3545], ["O", 0.8943, 0.3791, 0.7916], ["Al", 0.0608, 0.943, 0.951], ["Al", 0.7003, 0.2709, 0.9723], ["Al", 0.2874, 0.2544, 0.8885], ["Al", 0.0945, 0.0479, 0.6926], ["O", 0.1018, 0.2039, 0.2499], ["Al", 0.521, 0.7006, 0.9364], ["O", 0.2324, 0.8491, 0.4238], ["N", 0.8527, 0.9711, 0.4523], ["Lu", 0.7328, 0.7681, 0.8321], ["O", 0.4224, 0.7881, 0.0128], ["O", 0.0629, 0.9133, 0.6216], ["Lu", 0.2494, 0.5672, 0.7921], ["Lu", 0.2631, 0.86, 0.6084], ["Al", 0.4595, 0.4251, 0.9895], ["O", 0.9917, 0.8325, 0.8774], ["N", 0.6433, 0.327, 0.491], ["Al", 0.3929, 0.5513, 0.5574], ["N", 0.5543, 0.7231, 0.7805], ["O", 0.95, 0.7469, 0.121]]}, "structure_after_r2scan": {"lattice_angstrom": [[11.691, 0.253, 0.005], [0.253, 11.416, -0.174], [0.005, -0.174, 11.564]], "sites_fractional": [["Lu", 0.7517, 0.2995, 0.3274], ["O", 0.9099, 0.3832, 0.2283], ["N", 0.5443, 0.551, 0.4976], ["O", 0.5414, 0.0515, 0.1149], ["N", 0.3653, 0.229, 0.1429], ["O", 0.6381, 0.4374, 0.2732], ["O", 0.4794, 0.1094, 0.4824], ["Al", 0.3534, 0.3721, 0.2135], ["N", 0.3604, 0.1137, 0.924], ["Lu", 0.3316, 0.1909, 0.622], ["O", 0.8678, 0.1398, 0.2635], ["N", 0.2042, 0.6478, 0.9659], ["N", 0.0861, 0.6175, 0.6868], ["N", 0.6977, 0.0996, 0.6223], ["Al", 0.0616, 0.3564, 0.2625], ["O", 0.4531, 0.8833, 0.5896], ["Al", 0.7601, 0.8832, 0.3578], ["Al", 0.7569, 0.9572, 0.5774], ["Lu", 0.9186, 0.6309, 0.3947], ["Lu", 0.9663, 0.7692, 0.6989], ["O", 0.134, 0.0332, 0.8432], ["Al", 0.1637, 0.612, 0.5524], ["Lu", 0.0059, 0.6639, 0.966], ["Al", 0.6799, 0.0794, 0.1791], ["Al", 0.4609, 0.1615, 0.0344], ["Lu", 0.6196, 0.536, 0.1178], ["Al", 0.7827, 0.4822, 0.8449], ["O", 0.9499, 0.7619, 0.5107], ["N", 0.7587, 0.4216, 0.9999], ["Al", 0.5873, 0.1966, 0.5562], ["Al", 0.2296, 0.515, 0.3633], ["Al", 0.9124, 0.1078, 0.4051], ["Lu", 0.1887, 0.4651, 0.0403], ["O", 0.2107, 0.2261, 0.4807], ["Lu", 0.212, 0.1256, 0.1154], ["Lu", 0.817, 0.2323, 0.6913], ["Al", 0.9933, 0.5032, 0.7466], ["N", 0.8715, 0.6184, 0.82], ["O", 0.9795, 0.1487, 0.7144], ["O", 0.8214, 0.4922, 0.4926], ["Al", 0.9284, 0.3815, 0.5059], ["N", 0.4148, 0.49, 0.1301], ["Al", 0.9093, 0.1409, 0.1128], ["N", 0.0039, 0.0104, 0.084], ["Lu", 0.5619, 0.8489, 0.1347], ["O", 0.2162, 0.916, 0.0021], ["Al", 0.1642, 0.754, 0.3243], ["N", 0.2529, 0.4693, 0.5208], ["O", 0.7097, 0.1933, 0.8405], ["N", 0.278, 0.7644, 0.2065], ["Al", 0.5403, 0.4204, 0.392], ["Al", 0.1476, 0.3612, 0.5263], ["O", 0.0536, 0.0558, 0.4345], ["Al", 0.5475, 0.5472, 0.7696], ["Al", 0.4884, 0.8599, 0.7402], ["N", 0.1156, 0.6283, 0.3977], ["O", 0.2948, 0.6773, 0.6003], ["O", 0.7962, 0.861, 0.6867], ["O", 0.3419, 0.8771, 0.7852], ["Al", 0.8989, 0.399, 0.0733], ["O", 0.5032, 0.1993, 0.6917], ["O", 0.6512, 0.7578, 0.9991], ["Al", 0.6724, 0.4668, 0.5671], ["Al", 0.2731, 0.7699, 0.0421], ["O", 0.0363, 0.8523, 0.3128], ["O", 0.6323, 0.168, 0.2941], ["O", 0.2181, 0.2552, 0.7531], ["O", 0.0433, 0.3922, 0.4118], ["Al", 0.5111, 0.9572, 0.4771], ["Al", 0.2854, 0.9858, 0.8797], ["Lu", 0.5843, 0.7062, 0.3966], ["O", 0.102, 0.4552, 0.8474], ["O", 0.0067, 0.4975, 0.0562], ["O", 0.7539, 0.1586, 0.0754], ["O", 0.8728, 0.2427, 0.4835], ["Al", 0.6111, 0.1052, 0.7594], ["O", 0.9473, 0.2546, 0.022], ["O", 0.1711, 0.2684, 0.9907], ["Al", 0.986, 0.8845, 0.173], ["O", 0.2374, 0.0464, 0.6365], ["Al", 0.1673, 0.1259, 0.3688], ["O", 0.4696, 0.8975, 0.3408], ["O", 0.5452, 0.2863, 0.9955], ["Lu", 0.4455, 0.1486, 0.2925], ["O", 0.0247, 0.3886, 0.6224], ["O", 0.6508, 0.892, 0.4733], ["O", 0.4151, 0.5135, 0.7057], ["Lu", 0.0451, 0.2735, 0.8535], ["N", 0.537, 0.543, 0.932], ["Al", 0.0024, 0.9032, 0.4687], ["O", 0.3606, 0.587, 0.3574], ["N", 0.6805, 0.4659, 0.7229], ["Al", 0.3951, 0.633, 0.2179], ["N", 0.1991, 0.4268, 0.2325], ["Al", 0.3203, 0.8972, 0.3042], ["O", 0.4249, 0.337, 0.3464], ["O", 0.5808, 0.9636, 0.7988], ["N", 0.2794, 0.0484, 0.2827], ["O", 0.3311, 0.3985, 0.9077], ["N", 0.543, 0.6855, 0.2203], ["O", 0.7171, 0.9343, 0.2215], ["O", 0.7649, 0.7279, 0.35], ["O", 0.8953, 0.3788, 0.7943], ["Al", 0.0676, 0.9454, 0.9495], ["Al", 0.6993, 0.2713, 0.9754], ["Al", 0.2861, 0.2529, 0.8888], ["Al", 0.0961, 0.049, 0.6925], ["O", 0.099, 0.2054, 0.2525], ["Al", 0.5216, 0.7018, 0.933], ["O", 0.2381, 0.8496, 0.4227], ["N", 0.8539, 0.9707, 0.4499], ["Lu", 0.7284, 0.7706, 0.8273], ["O", 0.4224, 0.7903, 0.0142], ["O", 0.0669, 0.9119, 0.6198], ["Lu", 0.2454, 0.5601, 0.794], ["Lu", 0.2684, 0.8622, 0.6047], ["Al", 0.4547, 0.4263, 0.9855], ["O", 0.0013, 0.8349, 0.8744], ["N", 0.6369, 0.3269, 0.4887], ["Al", 0.3909, 0.552, 0.5584], ["N", 0.5561, 0.7177, 0.7769], ["O", 0.9533, 0.7534, 0.1157]]}, "run_times": ["r²SCAN and HSE06 on the channel's crystal in our DFT code (4 atoms): 11 s on 16 vCPUs (Intel Xeon).", "melt, quench and vibrations of the glass with PET-MAD, 6 runs (122 atoms): 2,186 to 2,506 s each on 4 vCPUs (AMD EPYC).", "r²SCAN relaxation of the glass in our DFT code, 6 runs (122 atoms): 172 to 627 s each on 16 vCPUs (AMD EPYC, Intel Xeon).", "levels of the glass in our DFT code, once with HSE06 and twice with dielectric-dependent PBE0, 6 runs (122 atoms): 349 to 1,101 s each on 16 vCPUs (AMD EPYC, Intel Xeon).", "melt and quench of the insulator on the channel with PET-MAD, 10 runs (298 atoms): 1,158 to 2,113 s each on 16 vCPUs (AMD EPYC).", "r²SCAN relaxation of the stack in our DFT code, 10 runs (388 atoms): 337 to 1,440 s each on 16 vCPUs (AMD EPYC, Intel Xeon)."]}